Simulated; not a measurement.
{"formula": "FeF2", "space_group": "Pbcn", "property": "relaxed structure and formation energy", "method": {"name": "r²SCAN+U (U = 2.5 eV on Fe)", "program": "dft", "known_error": "On oxides and halides with a U in our tests, it missed measured formation enthalpies by 0.03 eV per atom and volumes by 1% on average. Its competing phases and elements may have used any of our builds. Put on one zero, their energies agreed within 0.13 meV per atom in nine of ten, but about one magnetic run in fifty ended in another state."}, "notes": ["A learned potential took the relaxation's first steps, and DFT finished it. No distortion of lower symmetry was looked for, except any that an order of spins or orbitals brings, so the crystal may be unstable against one.", "The hull is built from a list of measured and predicted phases of these elements, in the same method. Most of those were relaxed by a learned potential and then loosely by DFT, which in a few left the potential's cell as it was.", "The energies of the metals with a U, and of O₂, F₂ and Cl₂, each have a shift that is fitted to measured formation enthalpies.", "In our tests on fluorides of Cr and Co, the method favoured the metal's higher valence by about 0.2 eV per metal atom, which bears on the energy above the hull.", "The formation energy is relative to Fe's fitted energy and F₂'s fitted energy.", "In our tests on five chlorides and bromides, the gap in r²SCAN with a U was up to 1.5 eV too narrow. We have tested no fluoride, whose gap may be several eV too narrow.", "r²SCAN+U can choose the wrong magnetic order, or give one to a crystal that really has none."], "caution": "Some of these results are doubtful; see the notes after them.", "values": {"formation_energy_eV_per_atom": -2.513, "energy_above_hull_meV_per_atom": 24, "band_gap_eV": 2.78, "gap_is_direct": true, "least_direct_gap_eV": 2.78, "density_g_per_cm3": 4.25, "volume_Å3_per_atom": 12.21, "magnetic_order": "antiferromagnetic", "kind_of_order_is_decided_in_this_method": true, "net_moment_μB_per_formula_unit": 0.0, "dimensions_of_bonding": 3, "is_polar": false, "nearest_neighbours_Å": {"Fe–F": 2.03}, "neighbours": {"Fe": "6 F (2 at 2.03, 2 at 2.10 and 2 at 2.12 Å) [FeF₆ octahedron, angles 80 to 103°]", "F": "3 Fe (1 at 2.03, 1 at 2.10 and 1 at 2.12 Å)"}, "shortest_distances_of_other_pairs_Å": {"Fe–Fe": 3.22}, "lowest_mixture_of_other_formulas": [{"formula": "FeF3", "space_group": "R-3c", "share_of_atoms": 0.889, "formation_energy_eV_per_atom": -2.638, "structure_is_from": "the Materials Project"}, {"formula": "Fe", "share_of_atoms": 0.111}], "energy_above_that_mixture_meV_per_atom": -169}, "measured": ["Measured on FeF2 (rutile, P42/mnm): density 4.28 g/cm³.", "Measured on FeF2 (P42/mnm): formation enthalpy -711.3 kJ/mol (298 K).", "Measured on FeF2 (P42/mnm): formation enthalpy -702.9 kJ/mol (298 K).", "Measured on FeF2 (TiO2 type, P42/mnm): formation enthalpy -706 kJ/mol, or -2.44 eV/atom.", "Measured on FeF2 (amorphous): saturation moment per atom 1.3 μB (film, approximate; saturated at high field, below 21 K, magnetization).", "Measured on FeF2 (P42/mnm): volume 12.16 Å³/atom (diffraction).", "Measured on FeF2 (P42/mnm): volume 12.17 Å³/atom (diffraction)."], "structure": {"cell": {"a": 4.819, "b": 5.621, "c": 5.411}, "sites": [["Fe", "4c", 0, 0.1556, 0.25], ["F", "8d", 0.2281, 0.1189, 0.5836]], "relaxed_in": "r²SCAN+U (U = 2.5 eV on Fe)", "before_relaxation": {"source": "a calculated one from the Alexandria database", "space_group": "Pbcn", "cell": {"a": 4.874, "b": 5.961, "c": 5.267}, "sites": [["Fe", "4c", 0, 0.1575, 0.25], ["F", "8d", 0.2303, 0.1135, 0.5712]]}}, "notes_on_the_results": {"notes": ["Through its 6 F, Fe shares edges with 2 Fe, and corners with 8 Fe (Fe–F–Fe 127 to 130°).", "The crystal lies 24 meV per atom above another structure of this formula, a measured one (COD 9007536) in space group P4_2/mnm. That structure has a formation energy of −2.537 eV per atom and 12.3 Å³ per atom, and is listed with 6 atoms in its primitive cell. On its own mesh of k-points, that structure's gap is 2.9 eV in r²SCAN+U (a full calculation may find another magnetic order, and a gap that differs by about 1 eV).", "The relaxed crystal is itself among the listed phases, one built by analogy with a form of MnF₂.", "The lowest calculated mixture of competing phases rests on the fitted energy of Fe, with which that metal's compounds are usually off by 0.1 eV for each of its atoms, and seldom by over 0.3. Alloys and other metal-rich compounds of Fe are left out in r²SCAN+U, and one of them might lower the mixture.", "Occupations of the d shells' natural orbitals, out of 1 for each spin, with U = 2.5 eV on Fe: Fe, majority 1.00 × 4, 0.99 and minority 1.00, 0.08, 0.07, 0.03 × 2.", "The electrons with a U may settle in several states, and this is the lowest that a search found in this cell.", "The band gap is direct, at Γ."]}, "run_times": {"relaxation_and_ground_state": ["The learned potential PET-OMat, first guess at the structure, which DFT may not use (12 atoms): 11 s on 4 vCPUs (AMD EPYC).", "r²SCAN+U single point, 22 runs: from 6 s (12 atoms, 72 k-points, light settings) to 31 s (24 atoms, 32 k-points, spin-polarised, light settings) on 4 vCPUs (AMD EPYC), summing to 6.3 min.", "r²SCAN+U single point, 2 runs (spin-polarised): 8 s (24 atoms, 32 k-points, light settings) and 12 s (12 atoms, 250 k-points) on 16 vCPUs (AMD EPYC).", "r²SCAN+U search for the lowest filling of the orbitals, 2 runs (12 atoms, 3×3×3 k-mesh, spin-polarised, light settings): 13 s to 3.6 min each on 4 vCPUs (AMD EPYC).", "r²SCAN+U relaxation (12 atoms, 72 k-points, spin-polarised, 6 steps): 13 s on 16 vCPUs (AMD EPYC).", "r²SCAN+U single point with band energies, 2 runs (12 atoms, 250 k-points, spin-polarised): 9 s (bands at 5 k-points) and 12 s (bands at 126 k-points) on 16 vCPUs (AMD EPYC).", "Together these used 56 vCPU-minutes."]}}